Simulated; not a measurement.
{"formula": "Rh2CrSi", "space_group": "I4/mmm", "property": "orbital make-up of the electronic states", "method": {"name": "r²SCAN, with Löwdin's projections of the states", "program": "our DFT code", "known_error": "In our tests on 61 crystals, our DFT code and VASP agreed within 0.05 eV on a centre and 1 point on a share nine times in ten, but another choice of orbitals often changes a share by 10 to 60% of itself, and typically moves a centre by 0.1 eV, or by 0.3 for an early metal's d and 0.7 for a metal's p."}, "notes": ["Our DFT code projects the states on free atoms' orbitals, made orthogonal by Löwdin's method, and our own script averages over energy, so counts and shares are approximate.", "A shell's centre is the mean energy of the middle 80% of its filled states, over all its element's atoms, and its marks are the means around their 10% and 90% points. Its count includes its share of the bonds, so a formally empty shell has one too.", "Energies are from the Fermi level, and states are counted down to −12 eV, or −17 for Cr 3d and Si 3p. A shell may have gaps between its marks, so its centre is a mean and needn't be a level. Weight in a distant band can pull a mark far out, and the centre too.", "Densities of states are of both spins, and are converged to about 5%, except beside narrow peaks and in dips. Those at the Fermi level are averaged over about 0.1 eV, so beside a steep edge they take in its tail.", "The rest of the states lies in shells that aren't named, such as most elements' outer s, or in no orbital, as between the atoms. Most metals' empty p shells aren't projected on, so their neighbours' counts and shares take in part of that weight.", "The remaining notes are on the crystal's structure and ground state.", "r²SCAN can give a metal moments that are too large, or that the real one lacks, and can choose the wrong order."], "structure": {"cell": {"a": 3.898, "c": 6.868}, "sites": [["Rh", "4d", 0, 0.5, 0.25], ["Cr", "2a", 0, 0, 0], ["Si", "2b", 0, 0, 0.5]], "relaxed_in": "r²SCAN", "starting_structure": "a calculated one from the Alexandria database"}, "values": {"filled_shells": {"Rh 4d": {"electrons_per_atom": 8.3, "centre_eV": -3.35, "lower_mark_eV": -5.7, "upper_mark_eV": -1.3}, "Cr 3d": {"electrons_per_atom": 4.9, "centre_eV": -2.38, "lower_mark_eV": -5.3, "upper_mark_eV": -0.7}, "Si 3p": {"electrons_per_atom": 2.8, "centre_eV": -4.69, "lower_mark_eV": -6.6, "upper_mark_eV": -1.3}}, "states_at_the_fermi_level_per_eV_per_atom": 0.38, "mean_states_per_eV_per_atom_in_ranges_from_the_fermi_level": {"−1.5 to 0 eV": 0.75, "−0.3 to 0 eV": 0.27, "0 to 0.3 eV": 0.45, "0 to 1.5 eV": 0.58}, "shares_at_the_fermi_level_percent": {"Rh 4d": 45, "Cr 3d": 42, "Si 3p": 7, "the rest": 5}, "states_at_the_fermi_level_per_eV_per_atom_of_its_element": {"Rh 4d": 0.35, "Cr 3d": 0.65, "Si 3p": 0.11}}, "ground_state": {"method": "r²SCAN", "program": "our DFT code", "energy_above_hull_meV_per_atom": 0, "magnetic_order": "antiferromagnetic"}, "notes_on_the_results": {"notes": ["Within 1.5 eV of the Fermi level the density of states, per eV and atom and averaged over about 0.1 eV, is highest (1.31) at −1.05 eV. Within 1.5 eV of the Fermi level it is lowest (0.24) at +0.70 eV."]}, "run_times": {"this_property": ["Our DFT code, r²SCAN single point with density of states (8 atoms, 405 k-points, 2,890-point k-mesh for the density of states, spin-polarised): 26 s on 16 vCPUs (Intel Xeon)."]}}